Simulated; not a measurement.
{"formula": "Pt2AuZn", "space_group": "P4/mmm", "property": "electric field gradients and quadrupole couplings", "method": {"name": "r²SCAN", "program": "dft", "known_error": "These runs use's own PAW data, which differ from the ground state's."}, "notes": ["The gradients are for atoms at rest. Vzz is the tensor's principal value of largest size. A coupling is the size of eQVzz/h, for the isotope's tabulated quadrupole moment Q (Stone, IAEA, INDC(NDS)-0833, 2021).", "Spin–orbit coupling is left out, which can move the gradients at and beside Pt and Au. In our tests it moved some heavy elements' by next to nothing, and Bi's in Bi₂Se₃ by over half.", "We haven't compared a gradient at Pt with measurement, so the known error doesn't cover it."], "caution": "Some of these results are doubtful; see the notes after them.", "values": {"sites": {"Pt": {"Vzz_1e21_V_per_m2": 7.02, "asymmetry": 0.0}, "Au": {"Vzz_1e21_V_per_m2": -2.54, "asymmetry": 0.0, "Vzz_axis": "along c", "isotope": "197Au", "quadrupole_coupling_size_MHz": 33.6, "highest_NQR_line_MHz": 16.8}, "Zn": {"Vzz_1e21_V_per_m2": -2.13, "asymmetry": 0.0, "isotope": "67Zn", "quadrupole_coupling_size_MHz": 6.27, "highest_NQR_line_MHz": 1.88}}}, "structure": {"cell": {"a": 2.851, "c": 7.505}, "sites": [["Pt", "2g", 0, 0, 0.2747], ["Au", "1c", 0.5, 0.5, 0], ["Zn", "1d", 0.5, 0.5, 0.5]], "relaxed_in": "r²SCAN", "starting_structure": "a calculated one, made by putting other elements into a structure from the Materials Project or the Crystallography Open Database and relaxing it with the learned potential PET-OMat"}, "ground_state": {"method": "r²SCAN", "program": "dft", "energy_above_hull_meV_per_atom": 34, "magnetic_order": "none"}, "notes_on_the_results": {"notes": ["At Au, a coarser mesh of k-points changes the gradient by 6%.", "By Löwdin's projections in the DFT code, Au's d orbitals hold 9.73 electrons, and dxy + dx²−y² − (dxz + dyz)/2 − dz² is +0.01, with z along the axis of Vzz. These counts move charge from anions to cations, so they compare only between sites with like neighbours, and to about 0.03 electron. A positive imbalance makes Vzz more positive, but uneven p orbitals, which aren't counted, often outweigh it.", "The gradient at Pt is what is left of large parts that cancel.", "The gradient at Au is less sure than the known error says. Those of linear gold(I) were 11 to 38% too small, and those of square-planar gold(III) up to 1.9 mm/s off, most of all where the measured one is near zero.", "At Pt and Zn, a coarser mesh of k-points may change the gradient by up to a quarter, or by 0.04 × 10²¹ V/m² where it is small."]}, "run_times": {"this_property": ["r²SCAN single point with electric field gradients (4 atoms, 16,000 k-points): 2.1 min on 4 vCPUs (Intel Xeon).", "r²SCAN single point with electric field gradients on a coarser k-mesh as a check (4 atoms, 6,300 k-points): 33 s on 4 vCPUs (Intel Xeon).", "r²SCAN single point (4 atoms, 3,468 k-points): 25 s on 4 vCPUs (AMD EPYC).", "Together these used 12 vCPU-minutes."]}}